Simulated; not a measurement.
{"formula": "C13H18ClNO2", "space_group": "P-1", "property": "band gap", "method": {"name": "HSE06, without phonons or spin–orbit coupling, but for the values that name the coupling", "program": "dft", "known_error": ""}, "notes": ["Coordinates of k are in the reciprocal axes of the conventional cell."], "values": {"band_gap_eV": 3.83, "gap_type": "indirect", "valence_top_at": "zone-boundary point k = (0.5, 0, −0.5)", "conduction_bottom_at": "zone-boundary point k = (0, 0.5, 0.5)", "least_direct_gap_eV": 3.93, "least_direct_gap_at": "zone-boundary point k = (0, 0, 0.5)", "band_gap_with_spin_orbit_eV": 3.83}, "structure": {"cell": {"a": 5.464, "b": 7.309, "c": 16, "alpha": 84.07, "beta": 89.76, "gamma": 71.96}, "sites": [["C", "2i", 0.0334, 0.1831, 0.3382], ["C", "2i", 0.0735, 0.7096, 0.747], ["C", "2i", 0.0754, 0.642, 0.373], ["C", "2i", 0.1242, 0.2501, 0.1849], ["C", "2i", 0.1291, 0.1653, 0.7837], ["C", "2i", 0.132, 0.7233, 0.2242], ["C", "2i", 0.167, 0.7751, 0.5942], ["C", "2i", 0.1811, 0.2453, 0.6367], ["C", "2i", 0.2292, 0.6279, 0.3034], ["C", "2i", 0.2522, 0.7853, 0.0749], ["C", "2i", 0.2842, 0.1493, 0.7144], ["C", "2i", 0.3083, 0.7079, 0.1549], ["C", "2i", 0.4543, 0.7636, 0.0106], ["H", "2i", 0.0894, 0.5171, 0.9018], ["H", "2i", 0.0556, 0.8645, 0.0537], ["H", "2i", 0.0909, 0.8557, 0.5337], ["H", "2i", 0.1023, 0.0273, 0.3332], ["H", "2i", 0.1359, 0.7269, 0.9136], ["H", "2i", 0.1405, 0.3151, 0.0531], ["H", "2i", 0.1428, 0.5535, 0.7421], ["H", "2i", 0.1534, 0.5678, 0.4338], ["H", "2i", 0.201, 0.2236, 0.3567], ["H", "2i", 0.2121, 0.0889, 0.8438], ["H", "2i", 0.2072, 0.0949, 0.1809], ["H", "2i", 0.2396, 0.7521, 0.7657], ["H", "2i", 0.2326, 0.6213, 0.5852], ["H", "2i", 0.2824, 0.3069, 0.1963], ["H", "2i", 0.3355, 0.8156, 0.6114], ["H", "2i", 0.4305, 0.5418, 0.3104], ["H", "2i", 0.4849, 0.0624, 0.72], ["H", "2i", 0.5086, 0.6279, 0.171], ["O", "2i", 0.3111, 0.2966, 0.9654], ["O", "2i", 0.3798, 0.807, 0.9343], ["N", "2i", 0.0051, 0.3365, 0.1014], ["Cl", "2i", 0.3778, 0.2215, 0.5503]], "relaxed_in": "r²SCAN+rVV10", "starting_structure": "a measured one from the Crystallography Open Database"}, "ground_state": {"method": "r²SCAN+rVV10", "program": "dft", "energy_above_hull_meV_per_atom": 156, "band_gap_eV": 3.08, "magnetic_order": "none"}, "notes_on_the_results": {"notes": ["Spin–orbit coupling doesn't change the gap in r²SCAN on this structure, and so is taken not to change HSE06's."]}, "run_times": {"this_property": ["HSE06 single point with band energies (70 atoms, 12 k-points, bands at 8 k-points): 36 s on 32 vCPUs (Intel Xeon).", "r²SCAN single point, 2 runs (70 atoms): 8 s (18 k-points) and 46 s (80 k-points) on 16 vCPUs.", "r²SCAN single point with band energies, 2 runs (70 atoms, 18 k-points): 18 s (bands at 67 k-points) and 23 s (bands at 58 k-points) on 16 vCPUs.", "r²SCAN+SOC single point with band energies (70 atoms, 18 k-points, with a search for the band edges over many further k-points): 29 s on 16 vCPUs (AMD EPYC).", "Together these used 52 vCPU-minutes.", "Of these, the runs added for a study of the band edges with spin–orbit coupling (methods run: r²SCAN, r²SCAN+SOC) used 33 vCPU-minutes.", "A calculation may also rest on runs that weren't added for it."]}}